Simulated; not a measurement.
{"formula": "LaRhTe", "space_group": "P6_3/mmc", "property": "relaxed structure and formation energy", "method": {"name": "r²SCAN", "program": "dft", "known_error": "On compounds other than oxides and halides in our tests, it missed measured formation enthalpies by 0.06 eV per atom and volumes by 1.6% on average. Its competing phases and elements may have used any of our builds. Put on one zero, their energies agreed within 0.13 meV per atom in nine of ten, but about one magnetic run in fifty ended in another state."}, "notes": ["A learned potential took the relaxation's first steps, and DFT finished it. No distortion of lower symmetry was looked for, except any that an order of spins or orbitals brings, so the crystal may be unstable against one.", "The values with spin–orbit coupling rest on a further run, with no atom moved. All the others leave it out.", "The hull is built from a list of measured and predicted phases of these elements, in the same method. Most of those were relaxed by a learned potential and then loosely by DFT, which in a few left the potential's cell as it was.", "In our tests the cohesive energies of 22 transition metals missed by 0.4 eV per atom on average, and a compound carries its elements' errors in proportion.", "The states at the Fermi level are averaged over about 0.1 eV.", "The formation energy is relative to double hcp La, fcc Rh and trigonal Te."], "structure": {"cell": {"a": 4.526, "c": 8.32}, "sites": [["La", "2a", 0, 0, 0], ["Rh", "2c", "1/3", "2/3", 0.25], ["Te", "2d", "1/3", "2/3", 0.75]], "relaxed_in": "r²SCAN", "before_relaxation": {"source": "a calculated one, made by putting other elements into a structure from the Materials Project or the Crystallography Open Database and relaxing it with the learned potential PET-OMat", "space_group": "P6_3/mmc", "cell": {"a": 4.57, "c": 8.19}, "sites": [["La", "2a", 0, 0, 0], ["Rh", "2c", "1/3", "2/3", 0.25], ["Te", "2d", "1/3", "2/3", 0.75]]}}, "values": {"formation_energy_eV_per_atom": -1.275, "energy_above_hull_meV_per_atom": 22, "cohesive_energy_eV_per_atom": 5.16, "band_gap_eV": 0.0, "states_at_fermi_level_per_eV_per_atom": 0.27, "unenhanced_sommerfeld_coefficient_mJ_per_K2_per_mol_of_atoms": 0.63, "density_g_per_cm3": 8.31, "volume_Å3_per_atom": 24.6, "magnetic_order": "none", "formation_energy_with_spin_orbit_eV_per_atom": -1.266, "band_gap_with_spin_orbit_eV": 0.0, "states_at_fermi_level_with_spin_orbit_per_eV_per_atom": 0.27, "dimensions_of_bonding": 3, "is_polar": false, "nearest_neighbours_Å": {"Rh–Te": 2.61, "La–Rh": 3.34}, "neighbours": {"La": "6 Rh at 3.34 Å and 6 Te at 3.34 Å [LaTe₆ octahedron, angles 85 to 95°]", "Rh": "3 Te at 2.61 Å and 6 La at 3.34 Å [RhTe₃ trigonal plane]", "Te": "3 Rh at 2.61 Å and 6 La at 3.34 Å"}, "lowest_mixture_of_other_formulas": [{"formula": "La6Rh3Te8", "space_group": "C2", "share_of_atoms": 0.708, "formation_energy_eV_per_atom": -1.572, "structure_is_from": "our own calculations"}, {"formula": "LaRh3", "space_group": "P6_3/mmc", "share_of_atoms": 0.167, "formation_energy_eV_per_atom": -0.553, "structure_is_from": "the Materials Project"}, {"formula": "LaRh2", "space_group": "Fd-3m", "share_of_atoms": 0.125, "formation_energy_eV_per_atom": -0.731, "structure_is_from": "the Materials Project"}], "energy_above_that_mixture_meV_per_atom": 22}, "notes_on_the_results": {"notes": ["Through its 6 Te, La shares faces with 2 La, edges with 6 La and 6 Rh, and corners with 12 La (La–Te–La 134°) and 6 Rh. Through its 3 Te, Rh shares edges with 6 La, and corners with 6 La and 6 Rh (Rh–Te–Rh 120°).", "Another structure of this formula, one from Alexandria in space group P-6m2, lies 1 meV per atom below the crystal, which counts as a tie, and has nearly the same volume.", "No lower state came from starting with parallel spins.", "Its electrons could fill whole bands, but these overlap the next by at least 0.78 eV."]}, "run_times": {"relaxation_and_ground_state": ["r²SCAN single point, 5 runs (6 atoms): from 3 s (320 k-points, light settings) to 28 s (320 k-points, spin-polarised, light settings) on 4 vCPUs, summing to 67 s.", "r²SCAN relaxation, 2 runs (6 atoms): 9 s (320 k-points, 5 steps) and 14 s (726 k-points, 4 steps) on 4 vCPUs (AMD EPYC 9R45).", "r²SCAN single point with band energies (6 atoms, 405 k-points, bands at 147 k-points): 10 s on 4 vCPUs (AMD EPYC 9R45).", "r²SCAN single point with density of states (6 atoms, 196 k-points, 1,568-point k-mesh for the density of states): 11 s on 4 vCPUs (Intel Xeon 6975P-C).", "r²SCAN+SOC single point with density of states (6 atoms, 196 k-points, 1,568-point k-mesh for the density of states): 28 s on 4 vCPUs (Intel Xeon 6975P-C).", "Together these used 9.3 vCPU-minutes."]}}